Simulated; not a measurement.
{"formula": "MgHf2CoIr2Al2", "space_group": "P-4m2", "property": "orbital make-up of the electronic states", "method": {"name": "r²SCAN, with Löwdin's projections of the states", "program": "our DFT code", "known_error": "In our tests on 61 crystals, our DFT code and VASP agreed within 0.05 eV on a centre and 1 point on a share nine times in ten, but another choice of orbitals often changes a share by 10 to 60% of itself, and typically moves a centre by 0.1 eV, or by 0.3 for an early metal's d and 0.7 for a metal's p."}, "notes": ["Our DFT code projects the states on free atoms' orbitals, made orthogonal by Löwdin's method, and our own script averages over energy, so counts and shares are approximate.", "A shell's centre is the mean energy of the middle 80% of its filled states, over all its element's atoms, and its marks are the means around their 10% and 90% points. Its count includes its share of the bonds, so a formally empty shell has one too.", "Energies are from the Fermi level, and states are counted down to −12 eV, or −17 for Hf 5d and Al 3p. A shell may have gaps between its marks, so its centre is a mean and needn't be a level. Weight in a distant band can pull a mark far out, and the centre too.", "Densities of states are of both spins, and are converged to about 5%, except beside narrow peaks and in dips. Those at the Fermi level are averaged over about 0.1 eV, so beside a steep edge they take in its tail.", "The rest of the states lies in shells that aren't named, such as most elements' outer s, or in no orbital, as between the atoms. Most metals' empty p shells aren't projected on, so their neighbours' counts and shares take in part of that weight.", "These states are calculated without spin–orbit coupling, which would split Hf 5d and Ir 5d.", "The remaining notes are on the crystal's structure and ground state.", "r²SCAN puts the magnetic metals Cr, Fe and Co too low in energy beside many of their compounds, so one that has been made can seem unstable, most of all where that element is among its competing phases.", "r²SCAN can give a metal moments that are too large, or that the real one lacks, and can choose the wrong order."], "structure": {"cell": {"a": 4.441, "c": 6.351}, "sites": [["Mg", "1a", 0, 0, 0], ["Hf", "2g", 0, 0.5, 0.2607], ["Co", "1c", 0.5, 0.5, 0.5], ["Ir", "1b", 0.5, 0.5, 0], ["Ir", "1d", 0, 0, 0.5], ["Al", "2g", 0, 0.5, 0.7402]], "relaxed_in": "r²SCAN", "starting_structure": "a calculated one from the Open Quantum Materials Database"}, "values": {"filled_shells": {"Hf 5d": {"electrons_per_atom": 3.3, "centre_eV": -2.81, "lower_mark_eV": -5.7, "upper_mark_eV": -0.5}, "Co 3d": {"electrons_per_atom": 7.8, "centre_eV": -2.22, "lower_mark_eV": -4.0, "upper_mark_eV": -1.0}, "Ir 5d": {"electrons_per_atom": 8.0, "centre_eV": -3.2, "lower_mark_eV": -4.8, "upper_mark_eV": -1.6}, "Al 3p": {"electrons_per_atom": 2.6, "centre_eV": -3.38, "lower_mark_eV": -6.2, "upper_mark_eV": -0.7}}, "states_at_the_fermi_level_per_eV_per_atom": 0.36, "mean_states_per_eV_per_atom_in_ranges_from_the_fermi_level": {"−1.5 to 0 eV": 0.63, "−0.3 to 0 eV": 0.44, "0 to 0.3 eV": 0.26, "0 to 1.5 eV": 0.22}, "shares_at_the_fermi_level_percent": {"Hf 5d": 39, "Al 3p": 18, "Ir 5d": 17, "Co 3d": 15, "the rest": 12}, "states_at_the_fermi_level_per_eV_per_atom_of_its_element": {"Hf 5d": 0.56, "Co 3d": 0.44, "Ir 5d": 0.25, "Al 3p": 0.26}}, "ground_state": {"method": "r²SCAN", "program": "our DFT code", "energy_above_hull_meV_per_atom": 59, "magnetic_order": "antiferromagnetic"}, "notes_on_the_results": {"notes": ["Within 1.5 eV of the Fermi level the density of states, per eV and atom and averaged over about 0.1 eV, is highest (1.21) at −1.25 eV. It stays above half of that from −1.78 to −0.98 eV, which reaches beyond those 1.5 eV. Within 1.5 eV of the Fermi level it is lowest (0.010) at +0.85 eV."]}, "run_times": {"this_property": ["Our DFT code, r²SCAN single point with density of states (16 atoms, 6×6×6 k-mesh, 11×11×11 k-mesh for the density of states, spin-polarised): 95 s on 16 vCPUs (Intel Xeon)."]}}